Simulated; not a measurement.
{"formula": "Cs2SrFeBr6", "space_group": "C2/m", "property": "refractive index and optical absorption", "method": {"name": "r²SCAN+U+rVV10 by independent particles, moved to HSE06's gap, without excitons, local fields, phonons or spin–orbit coupling", "program": "dft", "known_error": "We have no test on magnets, and in our tests on 54 other crystals with direct gaps over 1.2 eV, it missed the refractive index measured below the gap by 3% on average."}, "notes": ["In a magnet one shift for all transitions is crude, and those within an ion's own shell, which colour many such crystals, are missing.", "The onsets share the error of HSE06's gap. In our tests on 44 magnetic insulators of 3d metals, HSE06 missed the measured gap, mostly an edge of absorption, by 0.7 eV on average, and was usually too wide.", "The remaining notes are on the crystal's structure and ground state.", "In our tests on five chlorides and bromides, the gap in r²SCAN with a U was up to 1.5 eV too narrow.", "r²SCAN+U+rVV10 can choose the wrong magnetic order, or give one to a crystal that really has none.", "With a U, an order of the d orbitals can distort a crystal far more than it really does."], "structure": {"cell": {"a": 13.337, "b": 7.671, "c": 6.961, "beta": 90.21}, "sites": [["Cs", "4i", 0.3318, 0, 0.2828], ["Sr", "2a", 0, 0, 0], ["Fe", "2c", 0, 0, 0.5], ["Br", "4i", 0.1672, 0, 0.7199], ["Br", "8j", 0.0828, 0.2496, 0.2864]], "relaxed_in": "r²SCAN+U+rVV10 (U = 2.5 eV on Fe)", "starting_structure": "a calculated one from the Alexandria database"}, "values": {"refractive_index_at_long_wavelengths": 1.77, "electronic_permittivity": 3.15, "refractive_index_at_589_nm": 1.81, "refractive_index_at_589_nm_by_polarisation": {"at 11° from a": 1.8, "at 9° from b": 1.8, "at 7° from c": 1.83}, "birefringence_at_long_wavelengths": 0.025, "birefringence_at_589_nm": 0.028, "abbe_number": 31, "onset_of_direct_absorption_at_1_per_μm_eV": 4.18, "onset_above_band_gap_eV": 0.33, "onset_of_direct_absorption_at_10_per_μm_eV": 5.94, "direct_absorption_at_589_nm_per_μm": 0, "efficiency_of_an_ideal_solar_cell_0.5_μm_thick_by_direct_absorption_percent": 0.0}, "ground_state": {"method": "r²SCAN+U+rVV10", "program": "dft", "energy_above_hull_meV_per_atom": 43, "magnetic_order": "antiferromagnetic"}, "notes_on_the_results": {"notes": ["Every transition is moved up by 0.67 eV, which makes the least direct gap 3.85 eV, as in HSE06. That is also its band gap.", "The transition across r²SCAN+U+rVV10's least direct gap is forbidden or nearly so: its Kane energy 2|p|²/m is under 0.01 eV. No transition at that point up to 3.0 eV higher has a mean Kane energy of 1 eV.", "Direct absorption that is under 1 per μm, but can still matter in a thick piece, begins at the least direct gap of 3.85 eV.", "Some polarisation reaches 1 per μm at 4.08 eV, and at 4.21 eV all of them do, a spread of 0.13 eV. The first polarisation lies at 28° from a and the last at 50° from b, 87° apart. In between, the strongest absorption falls back to 0.84 per μm, at 4.14 eV.", "Up to 11 eV, the mean ε₂, smoothed by 0.1 eV, has peaks of 0.61 at 5.3 eV, 4.3 at 7.6 eV and 4.2 at 9.1 eV.", "The remaining notes are on the crystal's structure and ground state.", "The crystal's structure is within 0.1 Å of space group P-3m1.", "The crystal's relaxation began in space group P-3m1 with 10 atoms in the primitive cell, and didn't keep that symmetry."]}, "run_times": {"this_property": ["HSE06 single point with band energies (20 atoms, 12 k-points, bands at 8 k-points, spin-polarised): 2.0 min on 32 vCPUs (Intel Xeon).", "r²SCAN+U+rVV10 single point with independent-particle optics (20 atoms, 64 k-points, 32-point k-mesh for the optics, 227 bands, k·p interpolation between the k-points, spin-polarised): 5.3 min on 16 vCPUs (Intel Xeon).", "r²SCAN+U+rVV10 single point with independent-particle optics (20 atoms, 64 k-points, 1 k-point for the optics, 69 empty bands, spin-polarised): 3.4 min on 16 vCPUs (Intel Xeon).", "Together these used 3.4 vCPU-hours."]}}